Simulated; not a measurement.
{"material": "amorphous Sn₀.₇Al₀.₃O₁.₈₅ on InGaAs₂", "family": "amorphous insulators on silicon, germanium and other cubic channels", "design": {"channel": "InGaAs2", "host": "Sn", "guest": "Al", "share": 0.3, "nitrogen": 0}, "what": "one cell of amorphous Sn₀.₇Al₀.₃O₁.₈₅", "formula": "Al12Sn28O74", "method": "Quenched from the melt with the learned potential PET-MAD, which also gave the vibrations, and relaxed with its cell in r²SCAN (our DFT code). The gap with vibrations is from one snapshot, so its difference from the gap at rest is noisy. A gap is at Γ. It passes over one filled level for every 20 anions, and up to as many empty ones that are spread over fewer than ten atoms. The optical permittivity is from r²SCAN in VASP.", "check_against_measurements": {"summary": "This method failed its check, against internal photoemission from one group on 12 channels and photoemission from seven groups on silicon. Between channels, a change in the insulator's conduction edge over the channel's valence edge was 0.68 eV off (root mean square), where 0.5 was allowed and predicting no change gives 0.70. A change of insulator was 0.69 eV off for electrons, against 0.64, and 0.87 for holes, against 0.92. Without silica, both were about twice as far off as predicting no change. Against internal photoemission, the conduction edges of insulators other than silica lay 0.5 eV too low on silicon, on average, and 0.5 eV too high on germanium. Barriers for holes were 0.7 eV too high on average, and Al₂O₃'s and HfO₂'s on silicon 0.9 to 2.3 eV too high. Nine of the alloy channels weren't compared, SiGe among them. The channel's gap, which the barrier for electrons subtracts, is unchecked, as are the density, the permittivity and the bonds.", "properties": {}}, "caveats": ["By our own rule, a cell is partly crystallised if its cations' strongest Bragg peak is over half a perfect crystal's. Glassy ones have 0.15 to 0.4 of it, and some lie between.", "The hybrid's gaps of these glasses can miss those of real films by about 2 eV either way. Silica's is 9.9 eV against a measured 8.9 (Afanas'ev and Stesmans, 2000)."], "quench_ps": 13.8, "partly_crystallised": false, "density_g_cm3": 5.529, "optical_permittivity_zz": 3.782, "gap_ev": {"r2scan": 1.916, "hse06": 2.972, "dielectric_dependent_pbe0": 3.849, "dielectric_dependent_pbe0_with_vibrations": 3.559}, "cations": {"Al": {"anions_around": 4.917, "median_bond_angstrom": 1.844}, "Sn": {"anions_around": 5.75, "median_bond_angstrom": 2.076}}, "largest_force_left_ev_angstrom": 0.054, "structure_from_learned_potential": {"lattice_angstrom": [[11.354, 0.0, 0.0], [0.0, 11.354, 0.0], [0.0, 0.0, 11.354]], "sites_fractional": [["Sn", 0.6921, 0.2402, 0.062], ["Al", 0.4346, 0.7051, 0.3573], ["Al", 0.2541, 0.164, 0.1386], ["Al", 0.0046, 0.2209, 0.0927], ["Sn", 0.1364, 0.7692, 0.8684], ["O", 0.4532, 0.4498, 0.111], ["O", 0.3422, 0.3047, 0.5025], ["O", 0.0629, 0.7968, 0.5329], ["Sn", 0.7097, 0.5506, 0.9198], ["O", 0.485, 0.6018, 0.2573], ["O", 0.3162, 0.239, 0.0084], ["O", 0.0645, 0.242, 0.4942], ["Sn", 0.7303, 0.7664, 0.1418], ["O", 0.2815, 0.3067, 0.7703], ["O", 0.8683, 0.8754, 0.1723], ["O", 0.5488, 0.1234, 0.9681], ["O", 0.9541, 0.0816, 0.1479], ["O", 0.1214, 0.5072, 0.8204], ["O", 0.1301, 0.1032, 0.0283], ["Al", 0.9493, 0.1267, 0.4772], ["O", 0.6966, 0.4293, 0.057], ["Sn", 0.4303, 0.6698, 0.8983], ["Al", 0.8512, 0.4646, 0.1138], ["Sn", 0.1879, 0.931, 0.5794], ["O", 0.9162, 0.4859, 0.9527], ["O", 0.4203, 0.0448, 0.3983], ["Sn", 0.1612, 0.4177, 0.2478], ["O", 0.8676, 0.299, 0.1105], ["O", 0.1187, 0.1485, 0.7477], ["Al", 0.3192, 0.9633, 0.3214], ["O", 0.3565, 0.87, 0.5882], ["Sn", 0.8291, 0.5956, 0.39], ["Sn", 0.5914, 0.4517, 0.2244], ["O", 0.6902, 0.9635, 0.353], ["O", 0.5329, 0.7295, 0.4756], ["O", 0.3253, 0.6548, 0.4601], ["O", 0.2848, 0.0802, 0.5817], ["Sn", 0.2867, 0.4799, 0.4823], ["O", 0.8899, 0.1198, 0.8275], ["Sn", 0.0912, 0.4859, 0.9904], ["O", 0.5138, 0.3523, 0.8995], ["Sn", 0.8233, 0.2679, 0.7509], ["O", 0.0626, 0.3079, 0.9682], ["Sn", 0.6777, 0.8334, 0.4617], ["Sn", 0.0332, 0.8449, 0.3646], ["O", 0.8076, 0.6689, 0.8254], ["O", 0.819, 0.7335, 0.5154], ["O", 0.6628, 0.2766, 0.6678], ["O", 0.1084, 0.4697, 0.4078], ["Sn", 0.9347, 0.5358, 0.7765], ["Sn", 0.1876, 0.2112, 0.8916], ["O", 0.7154, 0.0716, 0.1126], ["O", 0.0173, 0.7004, 0.7611], ["O", 0.523, 0.6918, 0.7497], ["O", 0.9718, 0.6795, 0.3142], ["O", 0.9434, 0.9934, 0.377], ["Sn", 0.9887, 0.0099, 0.7461], ["O", 0.188, 0.935, 0.3988], ["O", 0.5725, 0.1672, 0.4818], ["O", 0.2393, 0.4473, 0.0819], ["O", 0.3281, 0.4415, 0.3126], ["O", 0.3544, 0.5322, 0.6432], ["O", 0.5849, 0.8588, 0.1496], ["O", 0.1379, 0.9102, 0.7499], ["O", 0.1213, 0.2535, 0.1969], ["O", 0.2061, 0.6064, 0.2327], ["O", 0.9539, 0.5771, 0.5959], ["O", 0.9722, 0.8819, 0.9178], ["Sn", 0.3384, 0.8511, 0.0957], ["Sn", 0.4117, 0.7044, 0.6202], ["Sn", 0.7153, 0.2731, 0.4835], ["O", 0.4685, 0.0968, 0.7283], ["O", 0.1907, 0.879, 0.9973], ["O", 0.7146, 0.7146, 0.317], ["O", 0.0306, 0.0288, 0.5762], ["O", 0.0849, 0.6649, 0.0165], ["O", 0.6117, 0.9256, 0.5932], ["Al", 0.9439, 0.7422, 0.6224], ["Sn", 0.2119, 0.2343, 0.6111], ["Sn", 0.4735, 0.0283, 0.5688], ["Sn", 0.0316, 0.9414, 0.0745], ["O", 0.8336, 0.4261, 0.4711], ["O", 0.5792, 0.6391, 0.9845], ["O", 0.3478, 0.6787, 0.0613], ["O", 0.4454, 0.8733, 0.9581], ["O", 0.3403, 0.2201, 0.2502], ["O", 0.7692, 0.4895, 0.2574], ["O", 0.3467, 0.5045, 0.8872], ["O", 0.9642, 0.3658, 0.7087], ["O", 0.7289, 0.8607, 0.9547], ["O", 0.8759, 0.8704, 0.7076], ["Sn", 0.002, 0.4082, 0.5381], ["Al", 0.3489, 0.5561, 0.1701], ["Al", 0.072, 0.6621, 0.1799], ["Sn", 0.5577, 0.2181, 0.8077], ["O", 0.7687, 0.4532, 0.7837], ["O", 0.2943, 0.0095, 0.1736], ["O", 0.8308, 0.1828, 0.3664], ["O", 0.805, 0.6278, 0.0728], ["O", 0.1711, 0.4168, 0.614], ["O", 0.7191, 0.2396, 0.8896], ["O", 0.01, 0.4983, 0.1638], ["Al", 0.2621, 0.4677, 0.757], ["Al", 0.3906, 0.3845, 0.9856], ["O", 0.5967, 0.2726, 0.2067], ["O", 0.8489, 0.1945, 0.5824], ["Al", 0.8362, 0.8183, 0.8524], ["Sn", 0.8133, 0.036, 0.2562], ["Sn", 0.4561, 0.239, 0.3692], ["Sn", 0.5968, 0.963, 0.0083], ["O", 0.5778, 0.3814, 0.3991], ["O", 0.3726, 0.823, 0.2749], ["O", 0.2888, 0.7197, 0.7971], ["O", 0.0967, 0.8256, 0.1988]]}, "structure_after_r2scan": {"lattice_angstrom": [[11.227, -0.053, 0.156], [-0.053, 11.322, 0.071], [0.156, 0.071, 11.42]], "sites_fractional": [["Sn", 0.686, 0.2398, 0.0632], ["Al", 0.4331, 0.7095, 0.3567], ["Al", 0.2536, 0.1653, 0.1387], ["Al", 0.0033, 0.222, 0.0932], ["Sn", 0.1366, 0.7723, 0.8657], ["O", 0.4551, 0.453, 0.1121], ["O", 0.3442, 0.3052, 0.4986], ["O", 0.0647, 0.7959, 0.5303], ["Sn", 0.7089, 0.5468, 0.9221], ["O", 0.4858, 0.6058, 0.2577], ["O", 0.3164, 0.2425, 0.0087], ["O", 0.065, 0.2433, 0.4949], ["Sn", 0.7298, 0.7662, 0.1428], ["O", 0.2877, 0.3056, 0.7668], ["O", 0.8688, 0.8759, 0.1693], ["O", 0.5395, 0.1209, 0.9751], ["O", 0.9539, 0.0816, 0.1491], ["O", 0.1252, 0.505, 0.8201], ["O", 0.1302, 0.1031, 0.0276], ["Al", 0.948, 0.127, 0.4773], ["O", 0.6949, 0.427, 0.0618], ["Sn", 0.4325, 0.6755, 0.8954], ["Al", 0.8508, 0.4639, 0.1151], ["Sn", 0.1889, 0.9317, 0.5739], ["O", 0.9181, 0.4862, 0.9557], ["O", 0.428, 0.0418, 0.396], ["Sn", 0.1598, 0.4177, 0.2487], ["O", 0.8644, 0.2974, 0.1111], ["O", 0.1202, 0.1491, 0.7495], ["Al", 0.3239, 0.9697, 0.3157], ["O", 0.3569, 0.8696, 0.5849], ["Sn", 0.8272, 0.5948, 0.3884], ["Sn", 0.589, 0.4528, 0.2275], ["O", 0.6855, 0.9592, 0.3501], ["O", 0.5313, 0.7301, 0.4743], ["O", 0.3213, 0.6556, 0.4599], ["O", 0.2874, 0.0816, 0.5798], ["Sn", 0.2896, 0.4796, 0.4795], ["O", 0.8873, 0.1167, 0.8254], ["Sn", 0.0947, 0.4873, 0.9907], ["O", 0.5185, 0.3534, 0.9065], ["Sn", 0.82, 0.2654, 0.7515], ["O", 0.0651, 0.3086, 0.9684], ["Sn", 0.6798, 0.8322, 0.4647], ["Sn", 0.0356, 0.846, 0.3639], ["O", 0.8077, 0.6663, 0.8263], ["O", 0.8198, 0.7301, 0.516], ["O", 0.6585, 0.28, 0.6712], ["O", 0.1075, 0.471, 0.4078], ["Sn", 0.9385, 0.5326, 0.7795], ["Sn", 0.1908, 0.2109, 0.8909], ["O", 0.7118, 0.0725, 0.1161], ["O", 0.0201, 0.6993, 0.7614], ["O", 0.5257, 0.6959, 0.7445], ["O", 0.9727, 0.6802, 0.3139], ["O", 0.9393, 0.9909, 0.3792], ["Sn", 0.9891, 0.0093, 0.7443], ["O", 0.189, 0.9413, 0.3944], ["O", 0.5715, 0.1689, 0.4847], ["O", 0.2412, 0.4488, 0.0816], ["O", 0.3283, 0.4418, 0.3091], ["O", 0.3621, 0.5293, 0.6389], ["O", 0.5817, 0.8556, 0.1493], ["O", 0.1395, 0.911, 0.7449], ["O", 0.1183, 0.2551, 0.1955], ["O", 0.2058, 0.6074, 0.2323], ["O", 0.9554, 0.5753, 0.6019], ["O", 0.9721, 0.8827, 0.9158], ["Sn", 0.3347, 0.8499, 0.0943], ["Sn", 0.4108, 0.7041, 0.6202], ["Sn", 0.7132, 0.2761, 0.4879], ["O", 0.4679, 0.0948, 0.731], ["O", 0.191, 0.8806, 0.993], ["O", 0.7157, 0.7145, 0.318], ["O", 0.0313, 0.0307, 0.5746], ["O", 0.0865, 0.6661, 0.0164], ["O", 0.6142, 0.9276, 0.5938], ["Al", 0.9445, 0.7394, 0.6236], ["Sn", 0.2124, 0.2351, 0.6098], ["Sn", 0.4742, 0.0289, 0.57], ["Sn", 0.0293, 0.941, 0.0721], ["O", 0.8329, 0.4288, 0.4746], ["O", 0.5775, 0.638, 0.9812], ["O", 0.3473, 0.6788, 0.0593], ["O", 0.4472, 0.871, 0.9558], ["O", 0.3291, 0.2111, 0.2606], ["O", 0.7684, 0.4878, 0.2591], ["O", 0.3507, 0.5055, 0.8842], ["O", 0.9654, 0.3624, 0.7102], ["O", 0.7294, 0.8621, 0.9541], ["O", 0.8769, 0.8681, 0.7067], ["Sn", 0.0021, 0.4089, 0.5407], ["Al", 0.3505, 0.5591, 0.1709], ["Al", 0.0728, 0.6629, 0.1791], ["Sn", 0.551, 0.2174, 0.8128], ["O", 0.771, 0.4488, 0.7894], ["O", 0.2992, 0.0106, 0.1669], ["O", 0.8296, 0.1831, 0.3692], ["O", 0.8018, 0.6266, 0.0733], ["O", 0.1732, 0.4177, 0.6134], ["O", 0.7154, 0.2309, 0.8915], ["O", 0.0096, 0.4981, 0.1644], ["Al", 0.2684, 0.4668, 0.7555], ["Al", 0.3902, 0.3902, 0.9891], ["O", 0.5858, 0.2704, 0.2102], ["O", 0.8464, 0.1948, 0.5833], ["Al", 0.8365, 0.8156, 0.8518], ["Sn", 0.8117, 0.0384, 0.258], ["Sn", 0.4583, 0.234, 0.365], ["Sn", 0.5966, 0.9623, 0.0099], ["O", 0.5773, 0.3829, 0.3998], ["O", 0.3696, 0.8249, 0.2728], ["O", 0.2905, 0.7196, 0.7937], ["O", 0.0991, 0.8278, 0.1968]]}, "run_times": ["r²SCAN and HSE06 on the channel's crystal in our DFT code (8 atoms): 279 s on 16 vCPUs (AMD EPYC).", "melt, quench and vibrations of the glass with PET-MAD, 6 runs (114 atoms): 1,437 to 2,734 s each on 4 vCPUs (AMD EPYC, Intel Xeon).", "r²SCAN relaxation of the glass in our DFT code, 6 runs (114 atoms): 235 to 470 s each on 16 vCPUs (AMD EPYC, Intel Xeon).", "levels of the glass in our DFT code, once with HSE06 and twice with dielectric-dependent PBE0, 6 runs (114 atoms): 297 to 503 s each on 16 vCPUs (AMD EPYC, Intel Xeon).", "melt and quench of the insulator on the channel with PET-MAD, 10 runs (254 atoms): 632 to 1,002 s each on 16 vCPUs (Intel Xeon).", "r²SCAN relaxation of the stack in our DFT code, 10 runs (254 atoms): 338 to 625 s each on 16 vCPUs (AMD EPYC, Intel Xeon)."]}